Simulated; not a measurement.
{"property": "hyperfine couplings of a paramagnetic defect, as ESR and ENDOR would see them", "host": "crystalline InGaZnO₄, with Ga and Zn ordered in rows", "formula": "InGaZnO4", "defect": "an interstitial N", "symbol": "N_i", "charge": 2, "spin_S": "1/2", "method": "Every coupling is calculated by DFT, and not measured, in the plane-wave PAW program VASP 6.6.1 (a patched build), with the tensors as in Szász, Hornos, Marsman and Gali (Phys. Rev. B 88, 075202). Each is under its method's name: the screened hybrid HSE06; DD-PBE0, an unscreened hybrid with a share of 1/ε∞ = 0.247 of exact exchange (with ε∞ from r²SCAN in our DFT code); the meta-GGA r²SCAN; or the GGA PBEsol. With less exact exchange a trapped carrier tends to spread further. The cell has 168 sites, on r²SCAN's lattice from our DFT code, with the Γ point alone, a cutoff of 405 eV and the PAW files Ga_d_GW, In_d, N, O and Zn_GW. The starting structure and the spin came from an earlier search over sites, shapes and spins, in r²SCAN and HSE06 in our DFT code. HSE06 relaxed it at that spin, aiming at forces under 0.05 eV/Å. Each method was then made self-consistent at that one structure and spin, from HSE06's orbitals. The contact term includes VASP's perturbative term for the core's polarisation at N and O, which VASP finds with a GGA's potential in every method. It leaves out the frozen core's polarisation at Ga, In and Zn. The calculation is scalar-relativistic, with no spin–orbit coupling, and so has no g shift and no orbital term. It has no vibrations either. Nuclear spins, moments and abundances are from EasySpin's table, after Stone (IAEA INDC(NDS)-0658 and 0650). For Zn the quadrupole moment is from Stone's later table (INDC(NDS)-0833).", "lab_check": "For nuclei other than transition-metal guests' own, the method passed its check against 73 measured couplings of 45 centres: HSE06's median error in a coupling's size was 7%, with 65 within 30%. DD-PBE0's was 7%, r²SCAN's 10% and PBEsol's 19%. HSE06's median error in 16 measured quadrupole couplings' sizes was 8%, and 58 of 71 centres had the point group of their source's model. Signs weren't checked, and many of the measured values were read from abstracts or from others' tables. Another 8 measured centres have no finished calculation.", "known_error": "In tests in HSE06 on a few centres, the largest coupling of the atom with the most spin changed by up to 7% in a cell twice as large (5 centres, in SiC, AlN, Si₃N₄ and HfO₂), by up to 3% with a higher cutoff and finer grids (9 centres), and by under 1% when relaxed further (10). In the first two of those tests, weaker couplings changed by up to 11% and 6%. All of those were at the Γ point. For five more centres in smaller cells of InGaZnO₄, In₂O₃ and ZnO, three of them at a mean-value point, the higher cutoff and finer grids changed none by over 4%. In narrower gaps the spin reaches further, and the errors are larger: for Se⁺ in Si, in PBEsol, 512 sites on a mesh changed the nearest Si's coupling by about 20%, and a weaker one by over a factor of two. Each PAW file was tested on a few small radicals or free ions, against all-electron X2C in PySCF in the same functional, with the coupling's operator by our own code. Each isotope below has VASP's error in a for the worst test with s-like spin, and for the worst with pure p or d spin, whose a comes from polarisation alone, where there was such a test. Those errors are percentages of the all-electron HSE06 value, and a positive one lies on the side away from zero. With p or d spin, much of r²SCAN's and PBEsol's difference from HSE06 in a is this error in the core's treatment, so b and the atoms' spins compare the functionals more fairly. The field gradients weren't tested in that way. Quadrupole couplings of B, Zn, Ga, Ge and In may be somewhat off. Searching 47 defects again, with three times the random moves, found a state that was over 0.1 eV lower at 5 of their 154 stable charges (3%), all in oxides.", "definitions": "Couplings are for H = S·A·I, with the state's whole spin S, and include the sign of the isotope's magnetic moment. The isotropic part a is the contact term. The axial part b is half of the dipolar principal value of largest size, so an axial tensor has a + 2b along its axis and a − b across it. At g = 2, 28.0 MHz splits a line by 1 mT. Vzz is the electric field gradient's principal value of largest size, and η is |Vxx − Vyy|/|Vzz|. In the methods other than HSE06, b and Vzz are from the principal values whose axes lie nearest to HSE06's. An atom's spin is the net spin, in electrons, of all the space that is nearer to it than to any other atom, so a vacancy's is shared among its neighbours. The parts by angular momentum are those within its PAW sphere, which misses much of a diffuse orbital and can take in some of a neighbour's. Places are in Å from the defect's middle. They and the axes are in the Cartesian frame of the primitive cell below. A small v is a vacancy.", "structure_in_HSE06": {"in_words": "One N lies between the sites, with 2 O at 1.33 to 1.36 Å and 1 In at 2.20 Å. Of the host's other atoms, these have drawn together: In–O from 3.38 to 2.43 Å.", "atoms_as_element_x_y_z_spin": ["N 0.00 0.00 0.00 0.67", "O -1.15 -0.65 0.03 0.16", "O 0.37 0.22 -1.29 0.11", "In 0.98 0.58 1.88 0.00", "Ga -1.18 -0.67 -2.06 0.00", "O 2.54 -0.44 0.50 0.01", "O 0.89 2.43 0.48 0.01", "O 0.73 -1.49 2.38 0.00", "O -0.93 1.39 2.37 0.00", "Zn 2.52 -0.55 -1.45 0.00", "Zn 0.77 2.48 -1.47 0.00"]}, "spin_on_all_atoms_by_element": {"HSE06": {"Ga": 0.0, "In": 0.01, "N": 0.68, "O": 0.31, "Zn": 0.01}, "DD-PBE0": {"Ga": 0.0, "In": 0.01, "N": 0.68, "O": 0.31, "Zn": 0.01}, "r²SCAN": {"Ga": 0.0, "In": 0.01, "N": 0.66, "O": 0.32, "Zn": 0.01}, "PBEsol": {"Ga": 0.0, "In": 0.01, "N": 0.61, "O": 0.36, "Zn": 0.01}}, "isotopes": {"¹⁴N": {"I": "1", "γ/2π_MHz/T": 3.078, "Q_barn": 0.02044, "natural_abundance_percent": 99.632, "tests_on_radicals": {"with s-like spin": {"all_electron_a_in_HSE06_MHz": 127, "VASP's_error_percent": {"HSE06": 2, "r²SCAN": 13, "PBEsol": 5}}, "with pure p spin": {"all_electron_a_in_HSE06_MHz": 26.2, "VASP's_error_percent": {"HSE06": 6, "r²SCAN": 67, "PBEsol": 22}}, "VASP's_error_in_b_in_HSE06_percent": 3}}, "¹⁷O": {"I": "5/2", "γ/2π_MHz/T": -5.774, "Q_barn": -0.0256, "natural_abundance_percent": 0.038, "tests_on_radicals": {"with s-like spin": {"all_electron_a_in_HSE06_MHz": -275, "VASP's_error_percent": {"HSE06": 3, "r²SCAN": 15, "PBEsol": 6}}, "with pure p spin": {"all_electron_a_in_HSE06_MHz": -58.8, "VASP's_error_percent": {"HSE06": 5, "r²SCAN": 69, "PBEsol": 19}}, "VASP's_error_in_b_in_HSE06_percent": 2}}, "¹¹⁵In": {"I": "9/2", "γ/2π_MHz/T": 9.386, "Q_barn": 0.77, "natural_abundance_percent": 95.71, "tests_on_radicals": {"with s-like spin": {"all_electron_a_in_HSE06_MHz": 3007, "VASP's_error_percent": {"HSE06": -3, "r²SCAN": 0, "PBEsol": 1}}, "with pure p spin": {"all_electron_a_in_HSE06_MHz": -489, "VASP's_error_percent": {"HSE06": -3, "r²SCAN": 2, "PBEsol": -2}}, "VASP's_error_in_b_in_HSE06_percent": 0}}, "⁶⁹Ga": {"I": "3/2", "γ/2π_MHz/T": 10.248, "Q_barn": 0.171, "natural_abundance_percent": 60.108, "tests_on_radicals": {"with s-like spin": {"all_electron_a_in_HSE06_MHz": 1783, "VASP's_error_percent": {"HSE06": -1, "r²SCAN": -3, "PBEsol": 0}}, "with pure p spin": {"all_electron_a_in_HSE06_MHz": -310, "VASP's_error_percent": {"HSE06": 22, "r²SCAN": 31, "PBEsol": 5}}, "VASP's_error_in_b_in_HSE06_percent": -2}}, "⁶⁷Zn": {"I": "5/2", "γ/2π_MHz/T": 2.669, "Q_barn": 0.122, "natural_abundance_percent": 4.1, "tests_on_radicals": {"with s-like spin": {"all_electron_a_in_HSE06_MHz": 577, "VASP's_error_percent": {"HSE06": -2, "r²SCAN": -1, "PBEsol": 0}}, "VASP's_error_in_b_in_HSE06_percent": 3}}}, "about_the_shells": "No symmetry was imposed on the runs. The approximate point group has those of the crystal's operations that keep the nearby atoms within 0.07 Å (0.2 Å in a flexible network, if its bonds match), and the main spins and their couplings within 15%, in HSE06 or on a mesh if one was run. Spins and tensors are averaged over it, since the supercell and its k-point often have less symmetry than the defect. Where they split like nuclei by more than that, the group found is too low. A shell is the nuclei of one element that lie about as far from the defect's middle and whose principal values match within about 5% of the largest, by symmetry or by chance. Its values are their mean, and its place, neighbours and axis are those of one of them. Only the defect's own atoms, those with the most spin and the most strongly coupled are given, and none that lies nearly as close to the defect's image in the next cell. The values are for one frozen structure, whose spin can be gathered on fewer atoms than ESR finds. A real centre that hops or tunnels between like distortions shows their average, and one on another of the host's sites may differ.", "approximate_point_group": "Cs", "shells": [{"nucleus": "¹⁴N", "count": 1, "role": "the defect's own and the one with the most spin in HSE06", "place_Å": "0.00 0.00 0.00", "neighbours": "2 O at 1.33 to 1.36 Å and 1 In at 2.20 Å", "spin_on_each_atom": {"HSE06": 0.675, "DD-PBE0": 0.675, "r²SCAN": 0.66, "PBEsol": 0.612}, "spin_in_its_sphere_in_HSE06": {"s": 0.024, "p": 0.497}, "isotropic_a_MHz": {"HSE06": 46.0, "DD-PBE0": 45.4, "r²SCAN": 63.1, "PBEsol": 27.4}, "core's_part_of_a_in_HSE06_MHz": -41.6, "axial_b_MHz": {"HSE06": 42.2, "DD-PBE0": 42.2, "r²SCAN": 42.4, "PBEsol": 37.5}, "principal_values_in_HSE06_MHz": [130, 4.58, 3.04], "axis_of_b_in_HSE06": "-0.50 0.87 0.00", "quadrupole_coupling_eQVzz/h_MHz": {"HSE06": 5.19, "DD-PBE0": 5.19, "r²SCAN": 5.23, "PBEsol": 5.13}, "η_in_HSE06": 0.4}, {"nucleus": "¹⁷O", "count": 1, "place_Å": "-1.15 -0.65 0.03", "from_the_nearest_atom_with_the_most_spin_Å": 1.33, "neighbours": "1 N at 1.33 Å, 1 Ga at 2.09 Å and 2 In at 2.37 to 2.39 Å", "spin_on_each_atom": {"HSE06": 0.164, "DD-PBE0": 0.164, "r²SCAN": 0.165, "PBEsol": 0.174}, "spin_in_its_sphere_in_HSE06": {"s": 0.003, "p": 0.126}, "isotropic_a_MHz": {"HSE06": -19.6, "DD-PBE0": -19.3, "r²SCAN": -28.9, "PBEsol": -8.43}, "core's_part_of_a_in_HSE06_MHz": 24.0, "axial_b_MHz": {"HSE06": -31.4, "DD-PBE0": -31.4, "r²SCAN": -30.8, "PBEsol": -30.6}, "principal_values_in_HSE06_MHz": [-82.4, 13.2, 10.5], "axis_of_b_in_HSE06": "-0.50 0.87 0.00", "quadrupole_coupling_eQVzz/h_MHz": {"HSE06": -11.0, "DD-PBE0": -11.0, "r²SCAN": -10.9, "PBEsol": -10.1}, "η_in_HSE06": 0.13}, {"nucleus": "¹¹⁵In", "count": 1, "place_Å": "0.98 0.58 1.88", "from_the_nearest_atom_with_the_most_spin_Å": 2.2, "neighbours": "6 O at 2.09 to 2.43 Å and 1 N at 2.20 Å", "spin_on_each_atom": {"HSE06": -0.003, "DD-PBE0": -0.003, "r²SCAN": -0.004, "PBEsol": -0.001}, "spin_in_its_sphere_in_HSE06": {"s": -0.003, "p": -0.005}, "isotropic_a_MHz": {"HSE06": -58.5, "DD-PBE0": -57.7, "r²SCAN": -57.7, "PBEsol": -47.5}, "axial_b_MHz": {"HSE06": -3.53, "DD-PBE0": -3.51, "r²SCAN": -3.87, "PBEsol": -2.51}, "principal_values_in_HSE06_MHz": [-65.6, -55.4, -54.6], "axis_of_b_in_HSE06": "0.38 0.22 0.90", "quadrupole_coupling_eQVzz/h_MHz": {"HSE06": -152, "DD-PBE0": -152, "r²SCAN": -146, "PBEsol": -145}, "η_in_HSE06": 0.76}, {"nucleus": "¹⁷O", "count": 1, "place_Å": "0.37 0.22 -1.29", "from_the_nearest_atom_with_the_most_spin_Å": 1.36, "neighbours": "1 N at 1.36 Å and 1 Ga at 1.95 Å", "spin_on_each_atom": {"HSE06": 0.113, "DD-PBE0": 0.113, "r²SCAN": 0.117, "PBEsol": 0.125}, "spin_in_its_sphere_in_HSE06": {"s": 0.002, "p": 0.083}, "isotropic_a_MHz": {"HSE06": -15.6, "DD-PBE0": -15.4, "r²SCAN": -23.6, "PBEsol": -6.89}, "core's_part_of_a_in_HSE06_MHz": 16.0, "axial_b_MHz": {"HSE06": -22.2, "DD-PBE0": -22.1, "r²SCAN": -22.1, "PBEsol": -22.2}, "principal_values_in_HSE06_MHz": [-59.9, 8.01, 5.08], "axis_of_b_in_HSE06": "-0.50 0.87 0.00", "quadrupole_coupling_eQVzz/h_MHz": {"HSE06": -11.4, "DD-PBE0": -11.4, "r²SCAN": -11.2, "PBEsol": -10.4}, "η_in_HSE06": 0.11}, {"nucleus": "¹¹⁵In", "count": 2, "place_Å": "-0.91 -2.51 1.52", "from_the_nearest_atom_with_the_most_spin_Å": 3.07, "neighbours": "6 O at 2.10 to 2.39 Å", "spin_on_each_atom": {"HSE06": 0.004, "DD-PBE0": 0.004, "r²SCAN": 0.005, "PBEsol": 0.007}, "spin_in_its_sphere_in_HSE06": {"s": 0.002, "p": 0.002, "d": 0.001}, "isotropic_a_MHz": {"HSE06": 50.3, "DD-PBE0": 50.1, "r²SCAN": 67.2, "PBEsol": 88.8}, "axial_b_MHz": {"HSE06": 3.15, "DD-PBE0": 3.18, "r²SCAN": 3.4, "PBEsol": 4.25}, "principal_values_in_HSE06_MHz": [56.6, 47.5, 46.8], "axis_of_b_in_HSE06": "0.03 -0.70 0.71", "quadrupole_coupling_eQVzz/h_MHz": {"HSE06": 196, "DD-PBE0": 196, "r²SCAN": 186, "PBEsol": 186}, "η_in_HSE06": 0.91}, {"nucleus": "⁶⁹Ga", "count": 1, "place_Å": "-1.18 -0.67 -2.06", "from_the_nearest_atom_with_the_most_spin_Å": 2.47, "neighbours": "5 O at 1.83 to 2.09 Å", "spin_on_each_atom": {"HSE06": -0.001, "DD-PBE0": -0.001, "r²SCAN": -0.001, "PBEsol": 0.0}, "spin_in_its_sphere_in_HSE06": {"s": -0.001, "p": -0.001, "d": 0.001}, "isotropic_a_MHz": {"HSE06": -19.2, "DD-PBE0": -19.0, "r²SCAN": -24.3, "PBEsol": -21.6}, "axial_b_MHz": {"HSE06": -0.59, "DD-PBE0": -0.59, "r²SCAN": -0.62, "PBEsol": -0.69}, "principal_values_in_HSE06_MHz": [-20.4, -18.9, -18.2], "axis_of_b_in_HSE06": "-0.65 -0.37 0.67", "quadrupole_coupling_eQVzz/h_MHz": {"HSE06": -36.2, "DD-PBE0": -36.2, "r²SCAN": -34.8, "PBEsol": -34.1}, "η_in_HSE06": 0.94}, {"nucleus": "⁶⁷Zn", "count": 2, "place_Å": "0.77 2.48 -1.47", "from_the_nearest_atom_with_the_most_spin_Å": 2.99, "neighbours": "3 O at 1.94 to 1.96 Å", "spin_on_each_atom": {"HSE06": 0.004, "DD-PBE0": 0.004, "r²SCAN": 0.005, "PBEsol": 0.007}, "spin_in_its_sphere_in_HSE06": {"s": 0.001, "p": 0.002, "d": 0.001}, "isotropic_a_MHz": {"HSE06": 5.64, "DD-PBE0": 5.69, "r²SCAN": 7.41, "PBEsol": 9.32}, "axial_b_MHz": {"HSE06": 0.51, "DD-PBE0": 0.51, "r²SCAN": 0.57, "PBEsol": 0.71}, "principal_values_in_HSE06_MHz": [6.65, 5.2, 5.08], "axis_of_b_in_HSE06": "0.22 0.97 -0.04", "quadrupole_coupling_eQVzz/h_MHz": {"HSE06": 29.6, "DD-PBE0": 29.6, "r²SCAN": 29.3, "PBEsol": 29.4}, "η_in_HSE06": 0.28}, {"nucleus": "¹¹⁵In", "count": 2, "place_Å": "2.52 3.40 1.39", "from_the_nearest_atom_with_the_most_spin_Å": 4.46, "neighbours": "6 O at 2.11 to 2.23 Å", "spin_on_each_atom": {"HSE06": 0.0, "DD-PBE0": 0.0, "r²SCAN": 0.001, "PBEsol": 0.001}, "isotropic_a_MHz": {"HSE06": 4.05, "DD-PBE0": 4.16, "r²SCAN": 6.14, "PBEsol": 8.63}, "axial_b_MHz": {"HSE06": 0.5, "DD-PBE0": 0.5, "r²SCAN": 0.59, "PBEsol": 0.65}, "principal_values_in_HSE06_MHz": [5.05, 3.62, 3.48], "axis_of_b_in_HSE06": "0.70 0.38 0.60", "quadrupole_coupling_eQVzz/h_MHz": {"HSE06": 181, "DD-PBE0": 181, "r²SCAN": 173, "PBEsol": 174}, "η_in_HSE06": 1.0}], "agreement_between_methods": {"about": "Each is against HSE06. The overlap is 1 − Σ|s − s′|/Σ(|s| + |s′|) over all atoms, and is 1 where their spins are the same. The counts and the mean are over the shells above that have a principal value of 5 MHz or more in HSE06, and the mean is of the changes' sizes, in the principal value whose axis lies nearest to that of HSE06's largest. DD-PBE0 has nearly HSE06's share of exact exchange in this host, so their agreement is little test.", "DD-PBE0": {"overlap_of_the_atoms'_spins": 1.0, "shells_with_the_same_sign_of_a": "8 of 8", "same_strongest_shell": true, "mean_change_in_the_largest_principal_value_percent": 1}, "r²SCAN": {"overlap_of_the_atoms'_spins": 0.98, "shells_with_the_same_sign_of_a": "8 of 8", "same_strongest_shell": true, "mean_change_in_the_largest_principal_value_percent": 21}, "PBEsol": {"overlap_of_the_atoms'_spins": 0.94, "shells_with_the_same_sign_of_a": "8 of 8", "same_strongest_shell": true, "mean_change_in_the_largest_principal_value_percent": 39}}, "host_crystal": {"space_group": "P2/m", "primitive_cell_Å": ["6.6346 0.0248 0.0275", "-1.6479 2.8543 0.0000", "1.6985 0.9806 8.6074"], "supercell_matrix": [[-2, -3, 1], [0, 3, -1], [-1, -3, -1]], "nearest_image_Å": 13.2}, "run_times": ["a rough start in PBEsol or PBEsol+U, an HSE06 relaxation, and the couplings in HSE06 and then in the three other methods, in VASP (169 atoms): 9,717 s on 32 vCPUs (Intel Xeon)."]}